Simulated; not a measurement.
{"material": "amorphous Si₈₆Zn₁₄ oxide", "nominal_atomic_percent": {"O": 65.03, "Si": 30.07, "Zn": 4.9}, "how_its_cells_were_made": "The learned potential PET-MAD-S 1.6 cooled 6 melts of about 100 atoms (starting temperature 4200 to 4500 K) at 93 to 99 K/ps, with its pressure corrected to DFT's, to 45% of their starting temperature, and then to 300 K in a few ps. VASP, in r²SCAN+rVV10 without spin, then relaxed each glass's atoms and volume at 0 K. Springs kept the hot anions from pairing. So fast a quench leaves more disorder than a real glass has, and the composition may really crystallise or unmix.", "cell": "Number 2 of 6. One cell's values scatter about the glass's.", "atoms_in_the_cell": {"O": 65, "Si": 30, "Zn": 5}, "structure": {"method": "A learned potential's quench, last relaxed in r²SCAN+rVV10 by our DFT code.", "cubic_cell_side_angstrom": 11.301, "positions_angstrom": {"O": [[8.11, 3.26, 10.24], [2.73, 2.75, 10.18], [10.94, 0.27, 7.49], [3.83, 6.31, 5.68], [2.53, 0.35, 3.39], [10.44, 1.89, 2.07], [8.98, 1.77, 6.61], [3.84, 6.7, 8.46], [2.65, 0.06, 10.26], [11.19, 9.14, 6.76], [8.43, 11.02, 5.09], [8.34, 3.36, 1.63], [2.36, 1.92, 5.55], [2.05, 10.6, 7.83], [4.64, 11.07, 8.62], [5.03, 4.0, 5.63], [6.0, 7.31, 10.88], [8.03, 1.06, 2.89], [3.96, 1.38, 0.8], [8.2, 9.61, 0.04], [5.64, 9.21, 4.44], [10.04, 4.81, 9.28], [3.06, 9.12, 3.99], [1.21, 3.66, 1.91], [10.09, 10.63, 2.95], [10.58, 6.73, 7.7], [0.63, 6.85, 5.47], [5.98, 7.71, 2.25], [3.17, 8.94, 9.49], [3.06, 4.5, 3.82], [2.4, 4.28, 6.37], [9.57, 7.62, 10.15], [1.77, 7.72, 7.61], [6.11, 3.06, 2.73], [5.75, 4.51, 9.66], [11.1, 8.36, 3.59], [0.14, 2.8, 6.83], [0.67, 3.7, 4.46], [10.65, 3.26, 11.28], [5.98, 6.61, 7.3], [7.67, 7.54, 4.31], [6.83, 1.78, 5.02], [7.17, 11.2, 9.59], [1.25, 9.82, 2.05], [1.18, 10.92, 5.44], [1.02, 5.99, 3.05], [6.46, 5.27, 1.23], [6.12, 11.15, 0.64], [10.08, 2.16, 8.98], [1.59, 6.74, 10.06], [5.38, 0.62, 3.0], [4.24, 8.64, 6.54], [10.39, 8.75, 1.09], [8.23, 7.22, 1.11], [7.62, 9.73, 2.9], [5.98, 2.1, 8.93], [3.89, 11.01, 5.53], [9.89, 6.09, 3.91], [6.77, 0.29, 7.11], [8.53, 0.9, 0.39], [7.57, 5.01, 3.57], [1.25, 1.44, 0.59], [7.57, 4.04, 7.83], [3.87, 10.2, 1.7], [8.29, 5.58, 5.95]], "Si": [[6.45, 1.69, 3.48], [8.9, 1.86, 1.62], [8.61, 10.81, 3.51], [0.71, 10.51, 6.93], [7.12, 4.25, 2.25], [7.52, 11.01, 11.15], [2.66, 1.43, 11.09], [1.52, 4.46, 3.28], [7.77, 0.89, 6.02], [4.46, 7.07, 6.94], [0.28, 2.6, 1.13], [10.37, 1.76, 7.47], [6.08, 0.49, 8.57], [2.51, 0.43, 5.0], [9.73, 3.41, 9.95], [2.5, 7.52, 9.04], [4.81, 0.19, 1.51], [4.2, 9.46, 5.14], [8.39, 6.09, 4.45], [3.15, 10.48, 9.02], [2.65, 10.13, 2.77], [11.03, 9.4, 2.38], [1.35, 3.17, 5.84], [6.91, 3.45, 9.16], [6.64, 6.9, 0.97], [3.64, 4.72, 5.36], [9.12, 8.26, 0.2], [0.34, 7.58, 6.89], [0.02, 6.83, 4.0], [6.69, 8.5, 3.46]], "Zn": [[6.51, 4.83, 6.39], [9.22, 5.37, 7.61], [4.18, 3.67, 9.87], [11.03, 6.54, 9.68], [5.83, 6.51, 9.25]]}}, "density": {"method": "The volume that VASP's r²SCAN+rVV10 gave after the learned potential's quench.", "known_error": "It was 4% from the measured density (root mean square) in 45 oxide glasses and dense films.", "g_per_cm3": 2.54}, "thermal_conductivity": {"method": "Calculated by the harmonic theory of Allen and Feldman, in r²SCAN+rVV10 without spin, by our plane-wave PAW DFT code. That relaxed the cell's atoms again at its volume, to 0.003 eV/Å, and found its force constants by perturbation theory, at 500 eV and Γ. They were interpolated to 4×4×4 wavevectors, with the long-ranged forces of the Born charges. A mode's diffusivity sums its couplings to the others by the heat flux, and we gave that sum's delta function a Gaussian's standard deviation of 1.5 meV, which is four spacings of the lower half of the modes. The modes have Bose–Einstein statistics, and the structure is frozen at every temperature. Anharmonicity, the long free paths of sound waves, any electrons' heat and a film's interfaces are left out.", "known_error": "It usually reads low, and it failed its check on films. For about 55 bulk oxide glasses at room temperature, it gave a median 0.8 of the measured value, and 0.65 to 1.1 for eight in ten. About a quarter of those were measured as diffusivities, which we multiplied by our own heat capacities. For 19 oxide and nitride films the median was 0.8 too, but that range was 0.5 to 1.6, and it predicted the changes between one laboratory's films no better than assuming none. In–Zn and In–Ga–Zn oxides read 0.45 to 0.75, and no oxide of Hf or Zr could be checked. Other temperatures are nearly unchecked, and the cold values can be much lower still, as Si₃N₄'s was at 100 K.", "at_300_k_w_per_m_k": 0.858, "along_x_y_and_z_at_300_k_w_per_m_k": [0.922, 0.852, 0.799], "by_temperature_w_per_m_k": {"100 K": 0.452, "150 K": 0.612, "200 K": 0.721, "250 K": 0.799, "300 K": 0.858, "400 K": 0.939, "500 K": 0.989, "600 K": 1.02}}, "dielectric_response": {"method": "Perturbation theory in r²SCAN+rVV10 by our DFT code, on a shifted 2×2×2 mesh, with the ions' part from the harmonic modes at Γ. One soft mode can dominate that part in a cell.", "known_error": "These weren't themselves checked against measurements. In 356 oxide cells both constants were a median 2% above those of a method in VASP, whose static constant erred by about 25% against measured oxides. That one was 1.6 to 1.8 times too high for five of nine films with much La or Zr, and only 0.4 to 0.6 of the four highest measured constants, those of Nb₂O₅, SrTa₂O₆, LaLuO₃ and a bismuth borate.", "electronic_dielectric_constant": 2.29, "static_dielectric_constant": 4.34, "mean_born_charges_e": {"O": -1.63, "Si": 3.22, "Zn": 1.87}}, "run_times": ["r²SCAN+rVV10 relaxation, perturbation theory with a field and Allen–Feldman sums in our DFT code (100 atoms): 427 s on 16 vCPUs (AMD EPYC)."]}